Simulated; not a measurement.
{"material": "HfRh on AlGaSb₂(001)", "family": "metallic compounds on III–V and II–VI semiconductors", "design": {"semiconductor": "AlGaSb2", "face": "(001)", "contact": "HfRh"}, "name": "HfRh on AlGaSb₂(001)", "semiconductor": "AlGaSb2", "semiconductor_face": "(001)", "contact": "HfRh", "contact_structure": "relaxed from COD 1522742", "contact_space_group": "Pm-3m", "spin": "none, so any magnetic order is left out", "terminating_element": null, "segregated_element": null, "method": "Periodic cells of alternating semiconductor and contact, each with two interfaces and its own orientation of the contact, which takes the strain. The learned potential PET-MAD chose each cell's endings and arrangement. Our DFT code then relaxed all but the semiconductor's middle in r²SCAN (PAW, 480 eV). A barrier joins r²SCAN's Fermi level to the bulk's HSE06 band edges through the electrostatic potential in that middle, with spin–orbit coupling in the valence edge. It and the interface energy are means of the cell's two interfaces. The interface energy is against the bulk semiconductor and the strained contact, whose strain energy is the learned potential's, at the chemical potentials given, which are in the middle of any range that is left free, and against the pure element for any added atoms. That with no reservoir has each cell at the potentials that favour it least, of those that the two crystals allow with the difference between the two mixed elements held as given. A relaxation has settled once its forces are under 0.12 eV/Å and the next step promises under 0.03 eV, or once they are under 0.35 eV/Å and two steps have gained under 0.03 eV.", "check_against_measurements": {"summary": "This method failed its comparison with measurements on such contacts. Against 47 published barriers of cleanly laid contacts on III–V crystals, nearly all pure metals and two on an antimony-covered face, it was 0.30 eV off (root mean square), and 0.19 eV too low on average. The difference between two contacts on one crystal was 0.22 eV off, which is worse than the 0.17 eV of predicting none, though the difference between two semiconductors under one metal did beat that. These compounds, the ordered alloys and interface energies are unchecked. So these values are this method's, and aren't known to be a real contact's.", "properties": {}}, "notes": ["every interface is clean and at 0 K; the search lets the outer 3 to 4 Å of each crystal mix, which for a reactive metal can take up most or all of the contact, as that may be only 11 Å thick", "the search is short and can miss the lowest arrangement, and the barriers have no image lowering or band bending", "the k-mesh is shifted to leave out the zone's centre, so states at a band's very edge aren't sampled; a negative barrier means that the Fermi level lies in the band, and its size is rough", "VASP supplied the band edges' small steps from the k-mesh to the true extrema, and the spin–orbit shift", "the two mixed elements' chemical potentials differ as the energies of formation of AlSb and GaSb do, or as nearly as the contact allows", "AlGaSb₂ is an ordered crystal, which stands for the alloy with equal parts", "a parent compound's calculated gap is 0.2 to 0.4 eV too narrow, so this crystal's is probably narrower than the real alloy's"], "caution": "Some of these results are doubtful; see the notes after them.", "electron_barrier_eV": 0.36, "hole_barrier_eV": 0.48, "hse06_band_gap_eV": 0.85, "interface_energy_J_per_m2": 0.19, "interface_energy_with_no_reservoir_J_per_m2": 0.94, "values_are": "means over the cells", "cells_without_a_result": 0, "barrier_standard_error_eV": 0.08, "barrier_standard_error_is": "from the 0.14 eV by which such a contact's cells usually scatter", "chemical_potentials_against_the_elements_eV": {"Al": -0.3, "Ga": -0.23, "Sb": -0.23, "Hf": -0.87, "Rh": -0.87}, "cells": [{"contact_face": "(100)", "contact_strains_percent": [-5.3, -5.3], "area_angstrom2": 38.0, "formula": "Al13Ga8Hf17Rh20Sb16", "electron_barrier_eV": 0.22, "hole_barrier_eV": 0.63, "interface_energy_J_per_m2": 0.0, "rough_electron_barriers_at_the_semiconductors_upper_and_lower_faces_from_the_field_in_its_middle_eV": [0.11, 0.32], "k_mesh": [4, 4, 1], "largest_force_eV_per_angstrom": 0.113, "relaxation_settled": true, "thickest_mixed_layer_angstrom": 0.5, "contact_atoms": 37, "contact_atoms_over_3.6_angstrom_from_the_semiconductors": 21, "structure_from_the_learned_potential": {"lattice_angstrom": [[4.358, 4.358, 0.0], [-4.358, 4.358, 0.0], [2.16, -2.211, 42.836]], "species": ["Hf", "Hf", "Hf", "Hf", "Rh", "Rh", "Rh", "Rh", "Al", "Al", "Al", "Al", "Sb", "Sb", "Ga", "Ga", "Sb", "Sb", "Al", "Al", "Sb", "Sb", "Ga", "Ga", "Sb", "Sb", "Al", "Al", "Sb", "Sb", "Ga", "Ga", "Sb", "Sb", "Al", "Al", "Sb", "Sb", "Ga", "Ga", "Sb", "Sb", "Hf", "Al", "Al", "Al", "Rh", "Rh", "Rh", "Rh", "Hf", "Hf", "Hf", "Hf", "Rh", "Rh", "Rh", "Rh", "Hf", "Hf", "Hf", "Hf", "Rh", "Rh", "Rh", "Rh", "Hf", "Hf", "Hf", "Hf", "Rh", "Rh", "Rh", "Rh"], "cartesian_positions_angstrom": [[0.016, 4.379, -14.519], [0.016, 8.746, -14.519], [2.2, 6.562, -14.474], [-2.168, 6.562, -14.474], [0.016, 6.561, -12.846], [0.016, 2.203, -12.802], [2.195, 4.382, -12.616], [-2.164, 4.382, -12.616], [0.016, 4.395, -11.393], [0.016, 8.726, -11.394], [-2.156, 6.559, -11.176], [2.184, 6.559, -11.176], [0.0, 2.181, -9.305], [0.003, 6.539, -9.291], [-0.001, 0.007, -7.677], [-0.001, 4.358, -7.677], [2.179, 4.358, -6.152], [-2.179, 4.358, -6.152], [2.179, 2.179, -4.608], [2.179, 6.537, -4.608], [0.0, 6.537, -3.064], [0.0, 2.179, -3.064], [0.0, 0.0, -1.532], [0.0, 4.358, -1.532], [2.179, 4.358, 0.0], [-2.179, 4.358, 0.0], [2.179, 2.179, 1.544], [2.179, 6.537, 1.544], [0.0, 6.537, 3.088], [0.0, 2.179, 3.088], [0.0, 0.0, 4.62], [0.0, 4.358, 4.62], [2.179, 4.358, 6.152], [-2.179, 4.358, 6.152], [2.174, 2.179, 7.678], [2.174, 6.538, 7.677], [-0.005, 6.582, 9.234], [-0.006, 2.122, 9.234], [0.0, 4.352, 10.638], [-0.002, 8.71, 10.843], [-2.084, 4.345, 12.363], [2.077, 4.34, 12.367], [-0.002, 8.704, 14.133], [2.181, 6.525, 14.397], [-2.174, 6.524, 14.399], [0.006, 4.345, 14.622], [0.002, 6.567, 15.736], [0.001, 2.124, 15.736], [-2.208, 4.345, 16.057], [2.211, 4.345, 16.064], [-2.177, 6.524, 17.676], [2.183, 6.525, 17.675], [0.004, 8.704, 17.692], [0.002, 4.346, 17.716], [0.002, 2.167, 19.439], [-2.175, 4.343, 19.454], [2.18, 4.344, 19.452], [0.002, 6.519, 19.439], [0.002, 8.704, 21.232], [2.18, 6.525, 21.237], [-2.178, 6.525, 21.237], [0.001, 4.346, 21.242], [-0.0, 2.164, 23.015], [-2.18, 4.344, 23.016], [2.18, 4.344, 23.011], [-0.0, 6.524, 23.015], [-0.003, 8.706, 24.788], [2.178, 6.524, 24.785], [-2.18, 6.529, 24.785], [0.001, 4.347, 24.789], [-0.002, 2.167, 26.598], [-2.181, 4.346, 26.56], [2.177, 4.346, 26.581], [-0.002, 6.525, 26.598]]}, "structure_relaxed_in_r2scan": {"lattice_angstrom": [[4.358, 4.358, 0.0], [-4.358, 4.358, 0.0], [2.167, -2.211, 42.913]], "species": ["Hf", "Hf", "Hf", "Hf", "Rh", "Rh", "Rh", "Rh", "Al", "Al", "Al", "Al", "Sb", "Sb", "Ga", "Ga", "Sb", "Sb", "Al", "Al", "Sb", "Sb", "Ga", "Ga", "Sb", "Sb", "Al", "Al", "Sb", "Sb", "Ga", "Ga", "Sb", "Sb", "Al", "Al", "Sb", "Sb", "Ga", "Ga", "Sb", "Sb", "Hf", "Al", "Al", "Al", "Rh", "Rh", "Rh", "Rh", "Hf", "Hf", "Hf", "Hf", "Rh", "Rh", "Rh", "Rh", "Hf", "Hf", "Hf", "Hf", "Rh", "Rh", "Rh", "Rh", "Hf", "Hf", "Hf", "Hf", "Rh", "Rh", "Rh", "Rh"], "cartesian_positions_angstrom": [[0.014, 4.335, -14.572], [0.006, 8.785, -14.574], [2.27, 6.557, -14.426], [-2.251, 6.562, -14.427], [0.008, 6.562, -13.037], [0.002, 2.204, -12.43], [2.183, 4.382, -12.616], [-2.176, 4.379, -12.626], [0.002, 4.554, -11.404], [0.005, 8.567, -11.403], [-2.057, 6.559, -11.178], [2.064, 6.561, -11.177], [0.001, 2.188, -9.402], [-0.0, 6.541, -9.255], [-0.001, 0.027, -7.691], [0.0, 4.345, -7.688], [2.179, 4.358, -6.152], [-2.179, 4.358, -6.152], [2.179, 2.179, -4.608], [2.179, 6.537, -4.608], [0.0, 6.537, -3.064], [0.0, 2.179, -3.064], [0.0, 0.0, -1.532], [0.0, 4.358, -1.532], [2.179, 4.358, 0.0], [-2.179, 4.358, 0.0], [2.179, 2.179, 1.544], [2.179, 6.537, 1.544], [0.0, 6.537, 3.088], [0.0, 2.179, 3.088], [0.0, 0.0, 4.62], [0.0, 4.358, 4.62], [2.179, 4.358, 6.152], [-2.179, 4.358, 6.152], [2.186, 2.176, 7.688], [2.186, 6.539, 7.688], [0.008, 6.607, 9.234], [0.008, 2.102, 9.233], [0.023, 4.354, 10.595], [-0.01, 8.713, 10.9], [-2.025, 4.349, 12.339], [2.018, 4.349, 12.434], [0.03, 8.705, 14.048], [2.189, 6.595, 14.338], [-2.168, 6.456, 14.338], [-0.095, 4.347, 14.523], [0.0, 6.558, 15.697], [0.0, 2.134, 15.69], [-2.203, 4.345, 16.082], [2.188, 4.345, 15.81], [-2.19, 6.562, 17.575], [2.172, 6.486, 17.574], [-0.05, 8.707, 17.705], [0.022, 4.341, 17.747], [-0.011, 2.182, 19.437], [-2.202, 4.345, 19.352], [2.176, 4.345, 19.596], [-0.011, 6.508, 19.416], [0.055, 8.7, 21.256], [2.169, 6.557, 21.229], [-2.181, 6.491, 21.229], [-0.062, 4.348, 21.247], [-0.002, 2.161, 22.997], [-2.176, 4.346, 23.209], [2.175, 4.345, 22.854], [-0.002, 6.53, 23.024], [-0.054, 8.709, 24.836], [2.182, 6.48, 24.813], [-2.184, 6.571, 24.813], [0.054, 4.342, 24.836], [-0.002, 2.182, 26.637], [-2.185, 4.347, 26.456], [2.178, 4.348, 26.741], [-0.003, 6.514, 26.61]]}}, {"contact_face": "(110)", "contact_strains_percent": [0.5, -5.3], "area_angstrom2": 57.0, "formula": "Al12Ga13Hf21Rh26Sb21", "electron_barrier_eV": 0.39, "hole_barrier_eV": 0.46, "interface_energy_J_per_m2": 0.21, "rough_electron_barriers_at_the_semiconductors_upper_and_lower_faces_from_the_field_in_its_middle_eV": [0.27, 0.51], "depth_of_the_deepest_atom_whose_bonding_differs_from_the_bulks_angstrom": 4.6, "k_mesh": [4, 4, 1], "largest_force_eV_per_angstrom": 0.057, "relaxation_settled": true, "thickest_mixed_layer_angstrom": 2.4, "contact_atoms": 47, "contact_atoms_over_3.6_angstrom_from_the_semiconductors": 21, "structure_from_the_learned_potential": {"lattice_angstrom": [[4.358, 4.358, 0.0], [-8.716, 4.358, 0.0], [3.138, -2.738, 35.909]], "species": ["Hf", "Hf", "Hf", "Hf", "Rh", "Rh", "Rh", "Rh", "Rh", "Al", "Rh", "Al", "Rh", "Rh", "Hf", "Hf", "Ga", "Al", "Rh", "Sb", "Sb", "Sb", "Ga", "Ga", "Ga", "Sb", "Sb", "Sb", "Al", "Al", "Al", "Sb", "Sb", "Sb", "Ga", "Ga", "Ga", "Sb", "Sb", "Sb", "Al", "Al", "Al", "Sb", "Sb", "Sb", "Ga", "Ga", "Ga", "Sb", "Sb", "Sb", "Al", "Al", "Al", "Sb", "Sb", "Sb", "Ga", "Ga", "Rh", "Hf", "Hf", "Hf", "Rh", "Rh", "Rh", "Rh", "Ga", "Rh", "Rh", "Hf", "Hf", "Rh", "Rh", "Hf", "Hf", "Hf", "Rh", "Hf", "Rh", "Hf", "Rh", "Hf", "Rh", "Hf", "Rh", "Hf", "Rh", "Hf", "Rh", "Hf", "Rh"], "cartesian_positions_angstrom": [[-2.581, 6.631, -14.393], [-4.774, 4.483, -14.371], [0.614, 3.406, -14.173], [-1.573, 1.239, -14.181], [-7.52, 5.072, -14.238], [-5.291, 7.235, -14.196], [-2.074, 3.907, -14.096], [0.129, 6.119, -14.098], [-5.923, 3.433, -12.205], [-6.379, 6.16, -12.121], [1.699, 4.465, -11.996], [-1.015, 5.049, -12.01], [-3.701, 5.533, -12.059], [-0.497, 2.36, -11.867], [-4.212, 8.337, -11.918], [-3.195, 2.844, -11.719], [-5.217, 4.616, -10.054], [-1.524, 0.965, -9.885], [-5.355, 7.2, -9.9], [-2.717, 6.655, -9.714], [0.758, 2.414, -9.388], [-3.794, 2.095, -8.976], [-4.371, 4.446, -7.678], [-0.007, -0.09, -7.902], [-0.001, 4.255, -7.626], [-6.537, 4.358, -6.152], [2.179, 4.358, -6.152], [-2.179, 4.358, -6.152], [-2.179, 6.537, -4.608], [-6.537, 6.537, -4.608], [-2.179, 2.179, -4.608], [-4.358, 2.179, -3.064], [-4.358, 6.537, -3.064], [0.0, 2.179, -3.064], [-4.358, 4.358, -1.532], [0.0, 0.0, -1.532], [0.0, 4.358, -1.532], [-6.537, 4.358, 0.0], [2.179, 4.358, 0.0], [-2.179, 4.358, 0.0], [-2.179, 6.537, 1.544], [-6.537, 6.537, 1.544], [-2.179, 2.179, 1.544], [-4.358, 2.179, 3.088], [-4.358, 6.537, 3.088], [0.0, 2.179, 3.088], [-4.358, 4.358, 4.62], [0.0, 0.0, 4.62], [0.0, 4.358, 4.62], [-6.537, 4.358, 6.152], [2.179, 4.358, 6.152], [-2.179, 4.358, 6.152], [-2.187, 6.537, 7.76], [-6.583, 6.562, 7.69], [-2.149, 2.16, 7.684], [-0.019, 2.211, 9.364], [0.348, 6.28, 9.638], [-4.889, 6.792, 9.732], [-2.398, 4.092, 10.039], [-6.867, 4.577, 10.051], [-2.253, 6.489, 10.11], [0.38, 4.068, 11.774], [-1.822, 1.882, 11.952], [-4.94, 5.101, 12.082], [3.036, 3.529, 12.149], [0.888, 1.373, 12.154], [-4.525, 2.441, 12.446], [-2.294, 4.617, 12.484], [-2.792, 7.319, 12.492], [1.536, 5.076, 14.236], [-0.644, 2.917, 14.249], [-0.103, 0.195, 14.342], [2.052, 2.384, 14.34], [-3.934, 6.175, 14.599], [-6.059, 4.032, 14.64], [-3.362, 3.456, 14.602], [-1.186, 5.667, 14.624], [-1.765, 1.851, 16.73], [3.099, 3.529, 16.688], [-5.076, 5.178, 16.963], [-4.56, 2.473, 17.027], [0.414, 4.036, 16.729], [0.914, 1.35, 16.686], [-2.901, 7.36, 16.979], [-2.381, 4.658, 17.011], [-3.328, 3.424, 19.299], [1.553, 5.063, 19.0], [2.087, 2.348, 19.238], [-6.058, 3.964, 19.44], [-1.152, 5.603, 19.304], [-0.63, 2.892, 18.978], [-0.096, 0.179, 19.25], [-3.89, 6.14, 19.445]]}, "structure_relaxed_in_r2scan": {"lattice_angstrom": [[4.358, 4.358, 0.0], [-8.716, 4.358, 0.0], [3.073, -2.654, 35.987]], "species": ["Hf", "Hf", "Hf", "Hf", "Rh", "Rh", "Rh", "Rh", "Rh", "Al", "Rh", "Al", "Rh", "Rh", "Hf", "Hf", "Ga", "Al", "Rh", "Sb", "Sb", "Sb", "Ga", "Ga", "Ga", "Sb", "Sb", "Sb", "Al", "Al", "Al", "Sb", "Sb", "Sb", "Ga", "Ga", "Ga", "Sb", "Sb", "Sb", "Al", "Al", "Al", "Sb", "Sb", "Sb", "Ga", "Ga", "Ga", "Sb", "Sb", "Sb", "Al", "Al", "Al", "Sb", "Sb", "Sb", "Ga", "Ga", "Rh", "Hf", "Hf", "Hf", "Rh", "Rh", "Rh", "Rh", "Ga", "Rh", "Rh", "Hf", "Hf", "Rh", "Rh", "Hf", "Hf", "Hf", "Rh", "Hf", "Rh", "Hf", "Rh", "Hf", "Rh", "Hf", "Rh", "Hf", "Rh", "Hf", "Rh", "Hf", "Rh"], "cartesian_positions_angstrom": [[-2.541, 6.614, -14.386], [-4.758, 4.47, -14.353], [0.658, 3.371, -14.158], [-1.527, 1.2, -14.155], [-7.468, 5.028, -14.167], [-5.255, 7.204, -14.132], [-2.067, 3.903, -14.093], [0.157, 6.11, -14.1], [-5.887, 3.385, -12.156], [-6.348, 6.125, -12.072], [1.735, 4.44, -11.97], [-0.962, 5.025, -12.025], [-3.634, 5.527, -12.046], [-0.41, 2.331, -11.871], [-4.16, 8.289, -11.876], [-3.13, 2.826, -11.713], [-5.209, 4.561, -10.048], [-1.433, 0.933, -9.871], [-5.21, 7.128, -9.823], [-2.567, 6.535, -9.708], [0.831, 2.444, -9.382], [-3.64, 2.177, -8.95], [-4.385, 4.586, -7.682], [-0.016, -0.169, -7.846], [0.01, 4.339, -7.664], [-6.537, 4.358, -6.152], [2.179, 4.358, -6.152], [-2.179, 4.358, -6.152], [-2.179, 6.537, -4.608], [-6.537, 6.537, -4.608], [-2.179, 2.179, -4.608], [-4.358, 2.179, -3.064], [-4.358, 6.537, -3.064], [0.0, 2.179, -3.064], [-4.358, 4.358, -1.532], [0.0, 0.0, -1.532], [0.0, 4.358, -1.532], [-6.537, 4.358, 0.0], [2.179, 4.358, 0.0], [-2.179, 4.358, 0.0], [-2.179, 6.537, 1.544], [-6.537, 6.537, 1.544], [-2.179, 2.179, 1.544], [-4.358, 2.179, 3.088], [-4.358, 6.537, 3.088], [0.0, 2.179, 3.088], [-4.358, 4.358, 4.62], [0.0, 0.0, 4.62], [0.0, 4.358, 4.62], [-6.537, 4.358, 6.152], [2.179, 4.358, 6.152], [-2.179, 4.358, 6.152], [-2.132, 6.538, 7.772], [-6.552, 6.567, 7.713], [-2.125, 2.143, 7.662], [0.001, 2.201, 9.332], [0.382, 6.15, 9.552], [-4.848, 6.768, 9.786], [-2.556, 4.106, 10.083], [-6.909, 4.557, 10.104], [-2.201, 6.468, 10.122], [0.306, 4.101, 11.748], [-1.897, 1.909, 11.935], [-5.012, 5.112, 12.19], [3.006, 3.564, 12.162], [0.822, 1.423, 12.171], [-4.61, 2.409, 12.53], [-2.36, 4.654, 12.525], [-2.838, 7.358, 12.499], [1.497, 5.096, 14.241], [-0.693, 2.94, 14.264], [-0.151, 0.23, 14.324], [1.982, 2.429, 14.33], [-3.979, 6.224, 14.672], [-6.12, 4.071, 14.731], [-3.418, 3.493, 14.658], [-1.262, 5.722, 14.677], [-1.834, 1.905, 16.69], [3.039, 3.575, 16.634], [-5.149, 5.248, 17.046], [-4.661, 2.575, 17.124], [0.341, 4.097, 16.691], [0.862, 1.402, 16.65], [-2.982, 7.437, 17.087], [-2.486, 4.763, 17.1], [-3.333, 3.422, 19.369], [1.537, 5.072, 18.873], [2.019, 2.402, 19.268], [-6.101, 4.013, 19.585], [-1.153, 5.611, 19.4], [-0.651, 2.9, 18.855], [-0.152, 0.225, 19.335], [-3.92, 6.178, 19.57]]}}, {"contact_face": "(100)", "contact_strains_percent": [-0.2, -0.2], "area_angstrom2": 95.0, "formula": "Al26Ga20Hf36Rh45Sb44", "electron_barrier_eV": 0.48, "hole_barrier_eV": 0.36, "interface_energy_J_per_m2": 0.36, "k_mesh": [4, 4, 1], "largest_force_eV_per_angstrom": 0.098, "relaxation_settled": true, "thickest_mixed_layer_angstrom": 0.0, "contact_atoms": 81, "contact_atoms_over_3.6_angstrom_from_the_semiconductors": 45, "structure_from_the_learned_potential": {"lattice_angstrom": [[4.358, 8.716, 0.0], [-8.716, 4.358, 0.0], [-0.51, 1.541, 40.816]], "species": ["Rh", "Rh", "Rh", "Rh", "Rh", "Rh", "Rh", "Rh", "Rh", "Hf", "Hf", "Hf", "Hf", "Hf", "Hf", "Hf", "Hf", "Hf", "Rh", "Rh", "Rh", "Rh", "Rh", "Rh", "Rh", "Rh", "Rh", "Al", "Al", "Sb", "Al", "Al", "Al", "Sb", "Sb", "Al", "Sb", "Sb", "Sb", "Sb", "Sb", "Ga", "Ga", "Ga", "Ga", "Ga", "Sb", "Sb", "Sb", "Sb", "Sb", "Al", "Al", "Al", "Al", "Al", "Sb", "Sb", "Sb", "Sb", "Sb", "Ga", "Ga", "Ga", "Ga", "Ga", "Sb", "Sb", "Sb", "Sb", "Sb", "Al", "Al", "Al", "Al", "Al", "Sb", "Sb", "Sb", "Sb", "Sb", "Ga", "Ga", "Ga", "Ga", "Ga", "Sb", "Sb", "Sb", "Sb", "Sb", "Al", "Al", "Al", "Al", "Al", "Sb", "Sb", "Sb", "Sb", "Sb", "Ga", "Ga", "Ga", "Ga", "Ga", "Sb", "Sb", "Sb", "Sb", "Sb", "Al", "Al", "Al", "Al", "Sb", "Al", "Rh", "Rh", "Rh", "Rh", "Rh", "Rh", "Rh", "Rh", "Rh", "Hf", "Hf", "Hf", "Hf", "Hf", "Hf", "Hf", "Hf", "Hf", "Rh", "Rh", "Rh", "Rh", "Rh", "Rh", "Rh", "Rh", "Rh", "Hf", "Hf", "Hf", "Hf", "Hf", "Hf", "Hf", "Hf", "Hf", "Rh", "Rh", "Rh", "Rh", "Rh", "Rh", "Rh", "Rh", "Rh", "Hf", "Hf", "Hf", "Hf", "Hf", "Hf", "Hf", "Hf", "Hf"], "cartesian_positions_angstrom": [[-3.722, 10.934, -16.347], [-0.959, 9.517, -16.3], [-0.664, 2.314, -16.243], [2.21, 8.127, -16.352], [0.693, 5.101, -16.235], [-3.758, 3.934, -16.158], [-2.331, 6.686, -16.122], [-5.165, 8.027, -15.931], [-6.494, 5.33, -15.972], [-3.001, 1.59, -14.766], [-0.026, 7.401, -14.709], [-0.02, 0.136, -14.656], [-5.907, 2.982, -14.581], [2.847, 5.989, -14.628], [-1.515, 4.506, -14.598], [-3.012, 8.844, -14.504], [1.401, 3.041, -14.283], [-4.419, 5.943, -14.17], [-1.016, 2.146, -13.239], [0.744, 5.453, -13.118], [-3.766, 3.502, -13.129], [-0.635, 9.472, -13.11], [-3.853, 11.165, -13.032], [-1.954, 6.766, -13.035], [2.142, 8.198, -13.033], [-6.661, 4.896, -12.916], [-5.241, 8.559, -12.855], [0.169, 7.48, -11.694], [-0.162, 0.225, -11.689], [-1.452, 4.301, -11.641], [-5.826, 2.893, -11.587], [-2.988, 1.534, -11.628], [2.718, 6.223, -11.495], [-2.905, 9.012, -11.467], [-6.27, 6.786, -11.132], [-2.158, 6.577, -10.414], [-0.011, 2.101, -9.435], [-4.339, 2.18, -9.334], [-4.363, 10.896, -9.324], [0.2, 6.629, -9.126], [-4.364, 6.492, -9.008], [-4.35, 4.229, -7.662], [-4.379, 8.806, -7.67], [0.023, 0.0, -7.738], [0.012, 4.283, -7.747], [-0.024, 8.804, -7.675], [-6.537, 4.358, -6.152], [2.179, 4.358, -6.152], [2.179, 8.716, -6.152], [-2.179, 4.358, -6.152], [-2.179, 8.716, -6.152], [-2.179, 10.896, -4.608], [-6.537, 6.537, -4.608], [2.179, 6.537, -4.608], [-2.179, 2.179, -4.608], [-2.179, 6.537, -4.608], [-4.358, 2.179, -3.064], [-4.358, 6.537, -3.064], [-4.358, 10.896, -3.064], [0.0, 2.179, -3.064], [0.0, 6.537, -3.064], [-4.358, 4.358, -1.532], [-4.358, 8.716, -1.532], [0.0, 0.0, -1.532], [0.0, 4.358, -1.532], [0.0, 8.716, -1.532], [-6.537, 4.358, 0.0], [2.179, 4.358, 0.0], [2.179, 8.716, 0.0], [-2.179, 4.358, 0.0], [-2.179, 8.716, 0.0], [-2.179, 10.896, 1.544], [-6.537, 6.537, 1.544], [2.179, 6.537, 1.544], [-2.179, 2.179, 1.544], [-2.179, 6.537, 1.544], [-4.358, 2.179, 3.088], [-4.358, 6.537, 3.088], [-4.358, 10.896, 3.088], [0.0, 2.179, 3.088], [0.0, 6.537, 3.088], [-4.358, 4.358, 4.62], [-4.358, 8.716, 4.62], [0.0, 0.0, 4.62], [0.0, 4.358, 4.62], [0.0, 8.716, 4.62], [-6.537, 4.358, 6.152], [2.179, 4.358, 6.152], [2.179, 8.716, 6.152], [-2.179, 4.358, 6.152], [-2.179, 8.716, 6.152], [-2.248, 10.922, 7.667], [-6.606, 6.506, 7.739], [2.175, 6.552, 7.648], [-2.07, 2.171, 7.727], [-2.202, 6.527, 7.683], [-4.358, 2.253, 9.105], [-4.422, 11.025, 9.203], [0.005, 6.495, 9.2], [-4.373, 6.396, 9.23], [0.029, 2.033, 9.463], [-4.473, 8.721, 10.44], [-0.16, 8.762, 10.528], [0.151, 4.348, 10.794], [-3.984, 4.245, 10.886], [-4.266, 12.871, 11.346], [-2.354, 9.07, 11.971], [1.756, 9.382, 12.213], [-6.34, 8.718, 12.351], [-1.744, 4.966, 12.64], [-5.742, 4.418, 12.922], [-3.439, 7.0, 13.458], [2.489, 7.133, 13.423], [-3.327, 11.09, 13.552], [-3.419, 2.878, 13.671], [0.277, 1.748, 13.933], [-0.19, 8.004, 14.046], [-5.859, 6.812, 14.105], [0.535, 5.68, 14.166], [-2.473, 8.867, 14.672], [-5.372, 9.585, 14.81], [-1.396, 3.577, 14.954], [-3.9, 5.086, 15.003], [-1.176, 11.403, 15.107], [1.44, 9.632, 15.143], [-4.674, 12.432, 15.169], [-1.459, 6.029, 15.996], [1.221, 3.864, 15.991], [-6.418, 4.904, 16.218], [-4.346, 7.488, 16.252], [1.812, 7.065, 16.292], [-3.536, 10.602, 16.524], [-0.757, 9.106, 16.626], [-0.796, 1.464, 16.687], [-3.4, 3.25, 16.724], [-0.961, 4.003, 17.823], [-5.618, 9.416, 17.858], [-1.333, 11.279, 18.181], [-4.342, 5.362, 18.159], [1.401, 9.637, 18.234], [-4.068, 12.656, 18.281], [-0.0, 6.914, 18.244], [-7.13, 6.717, 18.18], [-2.754, 8.172, 18.36], [-4.918, 7.501, 19.714], [-2.041, 5.89, 19.589], [0.924, 4.636, 19.527], [-6.394, 4.666, 19.762], [-3.522, 3.118, 19.849], [-0.627, 1.786, 19.756], [-3.496, 10.412, 19.728], [-0.648, 8.95, 19.864], [2.352, 7.5, 19.55], [-5.714, 9.729, 21.185], [-2.767, 8.059, 21.463], [0.134, 6.701, 21.362], [-7.106, 6.853, 21.354], [-4.206, 5.325, 21.427], [-1.251, 3.895, 21.43], [-4.246, 12.567, 21.348], [-1.414, 11.253, 21.392], [1.666, 9.526, 21.34], [-4.96, 7.519, 23.09], [-2.028, 5.991, 23.005], [0.952, 4.569, 23.031], [-6.401, 4.627, 23.031], [-3.496, 3.109, 22.95], [-0.528, 1.687, 22.94], [-3.545, 10.331, 22.96], [-0.595, 8.911, 22.972], [2.323, 7.424, 22.908]]}, "structure_relaxed_in_r2scan": {"lattice_angstrom": [[4.358, 8.716, 0.0], [-8.716, 4.358, 0.0], [-0.523, 1.363, 40.796]], "species": ["Rh", "Rh", "Rh", "Rh", "Rh", "Rh", "Rh", "Rh", "Rh", "Hf", "Hf", "Hf", "Hf", "Hf", "Hf", "Hf", "Hf", "Hf", "Rh", "Rh", "Rh", "Rh", "Rh", "Rh", "Rh", "Rh", "Rh", "Al", "Al", "Sb", "Al", "Al", "Al", "Sb", "Sb", "Al", "Sb", "Sb", "Sb", "Sb", "Sb", "Ga", "Ga", "Ga", "Ga", "Ga", "Sb", "Sb", "Sb", "Sb", "Sb", "Al", "Al", "Al", "Al", "Al", "Sb", "Sb", "Sb", "Sb", "Sb", "Ga", "Ga", "Ga", "Ga", "Ga", "Sb", "Sb", "Sb", "Sb", "Sb", "Al", "Al", "Al", "Al", "Al", "Sb", "Sb", "Sb", "Sb", "Sb", "Ga", "Ga", "Ga", "Ga", "Ga", "Sb", "Sb", "Sb", "Sb", "Sb", "Al", "Al", "Al", "Al", "Al", "Sb", "Sb", "Sb", "Sb", "Sb", "Ga", "Ga", "Ga", "Ga", "Ga", "Sb", "Sb", "Sb", "Sb", "Sb", "Al", "Al", "Al", "Al", "Sb", "Al", "Rh", "Rh", "Rh", "Rh", "Rh", "Rh", "Rh", "Rh", "Rh", "Hf", "Hf", "Hf", "Hf", "Hf", "Hf", "Hf", "Hf", "Hf", "Rh", "Rh", "Rh", "Rh", "Rh", "Rh", "Rh", "Rh", "Rh", "Hf", "Hf", "Hf", "Hf", "Hf", "Hf", "Hf", "Hf", "Hf", "Rh", "Rh", "Rh", "Rh", "Rh", "Rh", "Rh", "Rh", "Rh", "Hf", "Hf", "Hf", "Hf", "Hf", "Hf", "Hf", "Hf", "Hf"], "cartesian_positions_angstrom": [[-3.627, 11.069, -16.412], [-0.864, 9.563, -16.377], [-0.668, 2.325, -16.208], [2.232, 8.065, -16.353], [0.677, 5.166, -16.226], [-3.728, 3.945, -16.18], [-2.145, 6.649, -16.226], [-5.335, 7.859, -15.815], [-6.57, 5.211, -16.062], [-2.988, 1.559, -14.791], [0.01, 7.41, -14.702], [-0.038, 0.106, -14.657], [-5.874, 2.939, -14.63], [2.88, 5.932, -14.685], [-1.49, 4.5, -14.569], [-3.033, 8.761, -14.698], [1.366, 3.002, -14.167], [-4.436, 5.905, -14.108], [-1.086, 2.119, -13.194], [0.792, 5.464, -13.131], [-3.725, 3.489, -13.168], [-0.668, 9.466, -13.116], [-3.69, 11.01, -13.254], [-1.959, 6.729, -13.082], [2.126, 8.178, -13.036], [-6.659, 4.823, -12.896], [-5.164, 8.544, -12.847], [0.17, 7.46, -11.688], [-0.151, 0.104, -11.699], [-1.327, 4.283, -11.611], [-5.776, 2.848, -11.593], [-3.026, 1.51, -11.65], [2.765, 6.192, -11.565], [-2.899, 9.0, -11.5], [-6.206, 6.745, -11.148], [-2.17, 6.542, -10.46], [0.059, 2.102, -9.451], [-4.327, 2.183, -9.335], [-4.39, 10.941, -9.329], [0.191, 6.626, -9.119], [-4.335, 6.486, -9.008], [-4.35, 4.23, -7.65], [-4.377, 8.82, -7.686], [0.025, 0.019, -7.715], [0.005, 4.277, -7.748], [-0.026, 8.803, -7.669], [-6.537, 4.358, -6.152], [2.179, 4.358, -6.152], [2.179, 8.716, -6.152], [-2.179, 4.358, -6.152], [-2.179, 8.716, -6.152], [-2.179, 10.896, -4.608], [-6.537, 6.537, -4.608], [2.179, 6.537, -4.608], [-2.179, 2.179, -4.608], [-2.179, 6.537, -4.608], [-4.358, 2.179, -3.064], [-4.358, 6.537, -3.064], [-4.358, 10.896, -3.064], [0.0, 2.179, -3.064], [0.0, 6.537, -3.064], [-4.358, 4.358, -1.532], [-4.358, 8.716, -1.532], [0.0, 0.0, -1.532], [0.0, 4.358, -1.532], [0.0, 8.716, -1.532], [-6.537, 4.358, 0.0], [2.179, 4.358, 0.0], [2.179, 8.716, 0.0], [-2.179, 4.358, 0.0], [-2.179, 8.716, 0.0], [-2.179, 10.896, 1.544], [-6.537, 6.537, 1.544], [2.179, 6.537, 1.544], [-2.179, 2.179, 1.544], [-2.179, 6.537, 1.544], [-4.358, 2.179, 3.088], [-4.358, 6.537, 3.088], [-4.358, 10.896, 3.088], [0.0, 2.179, 3.088], [0.0, 6.537, 3.088], [-4.358, 4.358, 4.62], [-4.358, 8.716, 4.62], [0.0, 0.0, 4.62], [0.0, 4.358, 4.62], [0.0, 8.716, 4.62], [-6.537, 4.358, 6.152], [2.179, 4.358, 6.152], [2.179, 8.716, 6.152], [-2.179, 4.358, 6.152], [-2.179, 8.716, 6.152], [-2.203, 10.928, 7.693], [-6.598, 6.508, 7.736], [2.186, 6.557, 7.675], [-2.066, 2.163, 7.738], [-2.146, 6.53, 7.679], [-4.314, 2.243, 9.172], [-4.39, 11.086, 9.221], [0.025, 6.5, 9.253], [-4.339, 6.428, 9.179], [0.041, 2.022, 9.482], [-4.46, 8.746, 10.382], [-0.117, 8.755, 10.64], [0.104, 4.336, 10.842], [-4.011, 4.331, 10.845], [-4.221, 12.925, 11.428], [-2.386, 9.136, 11.933], [1.804, 9.41, 12.378], [-6.323, 8.644, 12.24], [-1.839, 5.002, 12.607], [-5.699, 4.522, 12.913], [-3.445, 7.074, 13.505], [2.046, 6.849, 13.141], [-3.232, 11.233, 13.463], [-3.473, 2.973, 13.69], [0.336, 1.843, 13.994], [-0.439, 8.07, 14.048], [-5.825, 6.868, 14.118], [0.212, 5.708, 14.22], [-2.663, 9.05, 14.664], [-5.619, 9.614, 14.768], [-1.457, 3.562, 14.979], [-3.877, 5.156, 15.075], [-1.2, 11.484, 15.093], [1.231, 9.671, 15.13], [-5.096, 12.498, 14.488], [-1.592, 6.015, 16.151], [1.135, 3.885, 16.066], [-6.363, 5.006, 16.203], [-4.356, 7.68, 16.301], [1.598, 7.158, 16.087], [-3.82, 10.998, 16.282], [-1.068, 9.209, 16.692], [-0.86, 1.252, 16.58], [-3.387, 3.206, 16.743], [-0.903, 3.886, 17.898], [-5.758, 9.618, 17.81], [-1.319, 11.445, 18.097], [-4.26, 5.407, 18.157], [1.296, 9.535, 18.148], [-3.911, 12.803, 18.262], [0.093, 6.728, 18.202], [-7.003, 6.793, 18.186], [-2.64, 7.867, 18.39], [-4.838, 7.546, 19.787], [-1.984, 5.733, 19.648], [0.996, 4.559, 19.649], [-6.305, 4.72, 19.734], [-3.537, 3.008, 19.812], [-0.639, 1.749, 19.677], [-3.362, 10.36, 19.423], [-0.621, 8.826, 19.863], [2.463, 7.49, 19.365], [-5.561, 9.833, 20.966], [-2.632, 7.811, 21.51], [0.18, 6.549, 21.377], [-7.092, 6.666, 21.471], [-4.185, 5.225, 21.411], [-1.242, 3.78, 21.423], [-4.17, 12.537, 21.271], [-1.413, 11.269, 21.203], [1.679, 9.26, 21.325], [-4.912, 7.451, 23.125], [-2.001, 5.803, 23.015], [0.99, 4.427, 23.046], [-6.364, 4.502, 22.972], [-3.503, 2.924, 22.846], [-0.573, 1.538, 22.881], [-3.433, 10.199, 22.7], [-0.525, 8.733, 22.919], [2.441, 7.215, 22.866]]}}], "notes_on_the_results": {"notes": ["at electron barriers under 0.15 eV the Fermi level is inside r²SCAN's own conduction band, whose electrons may hold the barrier up", "in 1 of its 3 cells the two crystals have mixed, so the interface isn't abrupt: the barrier there is that of the mixed layer found, and not of the contact's own crystal and face, and the interface energy includes the heat of that reaction, as far as this thin cell and short search let it go", "the search could add or remove atoms at the chemical potentials given, as if from a reservoir, and the interface energy includes what that gained; had the two crystals been their only source, with pure elements left over or the alloy's proportions shifted, the same cells would give 0.94 J/m², or less if those elements reacted in turn", "along (001) this ordered alloy is a stack of pure planes, and the search tried only three of each face's four endings, so which parent compound's layer meets the contact, and a surplus of up to a plane, may come from that limit or from only a slight preference"]}, "run_times": ["structure search with the learned potential PET-MAD, 3 runs (74 to 171 atoms): 322 to 710 s each on 16 vCPUs (AMD EPYC, Intel Xeon).", "r²SCAN relaxation in our DFT code, 3 runs (74 to 171 atoms): 157 to 2,166 s each on 16 vCPUs (Intel Xeon).", "r²SCAN single point in our DFT code (74 atoms): 263 s on 16 vCPUs (AMD EPYC).", "r²SCAN single point in our DFT code (93 atoms): 352 s on 16 vCPUs (Intel Xeon).", "r²SCAN single point in our DFT code (171 atoms): 395 s on 60 vCPUs (Intel Xeon)."]}